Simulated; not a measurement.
{"formula": "UIrAl", "space_group": "P-62m", "property": "orbital make-up of the electronic states", "method": {"name": "r²SCAN, with Löwdin's projections of the states", "program": "our DFT code", "known_error": "In our tests on 61 crystals, our DFT code and VASP agreed within 0.05 eV on a centre and 1 point on a share nine times in ten, but another choice of orbitals often changes a share by 10 to 60% of itself, and typically moves a centre by 0.1 eV, or by 0.3 for an early metal's d and 0.7 for a metal's p."}, "notes": ["Our DFT code projects the states on free atoms' orbitals, made orthogonal by Löwdin's method, and our own script averages over energy, so counts and shares are approximate.", "A shell's centre is the mean energy of the middle 80% of its filled states, over all its element's atoms, and its marks are the means around their 10% and 90% points. Its count includes its share of the bonds, so a formally empty shell has one too.", "Energies are from the Fermi level, and states are counted down to −12 eV, or −17 for U 6d and Al 3p. A shell may have gaps between its marks, so its centre is a mean and needn't be a level. Weight in a distant band can pull a mark far out, and the centre too.", "In reality the 5f states of U are much changed by spin–orbit coupling and by correlation, which are left out, so their figures are only a rough guide.", "Densities of states are of both spins, and are converged to about 5%, except beside narrow peaks and in dips. Those at the Fermi level are averaged over about 0.1 eV, so beside a steep edge they take in its tail.", "The rest of the states lies in shells that aren't named, such as most elements' outer s, or in no orbital, as between the atoms. Most metals' empty p shells aren't projected on, so their neighbours' counts and shares take in part of that weight.", "The d shell of U is wide enough to take in part of the neighbours' states, so its weight in the filled states and at the Fermi level can be too high.", "These states are calculated without spin–orbit coupling, which would split Ir 5d.", "The remaining notes are on the crystal's structure and ground state.", "A partly filled 5f shell has several states in r²SCAN, and a calculation can end in one that is up to 0.1 eV per atom above the lowest, with another gap and another ranking of the magnetic orders. In our tests, r²SCAN's volumes for metals with moments on uranium ran from 4% too small to 7% too large.", "DFT can miss strong correlation in the 5f bands of uranium, so the real states at the Fermi level may be quite different.", "r²SCAN can give a metal moments that are too large, or that the real one lacks, and can choose the wrong order."], "caution": "The crystal's structure or ground state is in some doubt; see the notes after the results.", "values": {"filled_shells": {"U 6d": {"electrons_per_atom": 2.9, "centre_eV": -3.07, "lower_mark_eV": -5.8, "upper_mark_eV": -0.5}, "U 5f": {"electrons_per_atom": 2.9, "centre_eV": -0.95, "lower_mark_eV": -3.2, "upper_mark_eV": -0.3}, "Ir 5d": {"electrons_per_atom": 7.8, "centre_eV": -3.32, "lower_mark_eV": -4.7, "upper_mark_eV": -1.9}, "Al 3p": {"electrons_per_atom": 1.9, "centre_eV": -3.12, "lower_mark_eV": -6.3, "upper_mark_eV": -0.5}}, "states_at_the_fermi_level_per_eV_per_atom": 0.6, "mean_states_per_eV_per_atom_in_ranges_from_the_fermi_level": {"−1.5 to 0 eV": 1.0, "−0.3 to 0 eV": 0.65, "0 to 0.3 eV": 0.96, "0 to 1.5 eV": 1.5}, "shares_at_the_fermi_level_percent": {"U 5f": 67, "U 6d": 15, "Al 3p": 7, "Ir 5d": 6, "the rest": 5}, "states_at_the_fermi_level_per_eV_per_atom_of_its_element": {"U 6d": 0.26, "U 5f": 1.2, "Ir 5d": 0.11, "Al 3p": 0.13}}, "structure": {"cell": {"a": 6.958, "c": 4.073}, "sites": [["U", "3f", 0.4256, 0, 0], ["Ir", "1a", 0, 0, 0], ["Ir", "2d", "1/3", "2/3", 0.5], ["Al", "3g", 0.7665, 0, 0.5]], "relaxed_in": "r²SCAN", "starting_structure": "a calculated one from the Materials Project"}, "ground_state": {"method": "r²SCAN", "program": "our DFT code", "energy_above_hull_meV_per_atom": 0, "magnetic_order": "antiferromagnetic"}, "notes_on_the_results": {"notes": ["Within 1.5 eV of the Fermi level the density of states, per eV and atom and averaged over about 0.1 eV, is highest (2.73) at the upper end of that range. Within 1.5 eV of the Fermi level it is lowest (0.30) at the lower end of that range.", "The remaining notes are on the crystal's structure and ground state.", "The ground state's moments on uranium are the spins alone, without the orbital moments that spin–orbit coupling brings. The real moments on uranium, and their order, may be quite different, and in many such metals they vanish.", "In its magnetic order, a distortion shifts atoms by up to 0.02 Å, which is averaged out in the structure that is given."]}, "run_times": {"this_property": ["Our DFT code, r²SCAN single point with density of states (18 atoms, 7×7×7 k-mesh, 13×13×13 k-mesh for the density of states, spin-polarised): 7.5 min on 16 vCPUs (AMD EPYC)."]}}